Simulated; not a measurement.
{"formula": "LiAm(CN2)2", "space_group": "P2_1/m", "property": "relaxed structure and formation energy", "method": {"name": "r²SCAN", "program": "dft", "known_error": "On compounds of Pa to Cm in our tests, with or without rVV10, it missed over 50 measured formation enthalpies by 0.07 to 0.08 eV per atom and 147 volumes by 2.2% on average."}, "notes": ["DFT took every step of the relaxation. No distortion of lower symmetry was looked for, except any that an order of spins or orbitals brings, so the crystal may be unstable against one.", "The values with spin–orbit coupling rest on a further run, with no atom moved and the spins started along c. All the others leave it out. With Pa to Cm we haven't tested the coupling's effect on the formation energy against measurement, and it can differ much between functionals and between programs.", "The hull is built from a list of measured and predicted phases of these elements, in the same method. Most of those were relaxed by a learned potential and then loosely by DFT, which in a few left the potential's cell as it was.", "In our tests the cohesive energies of Th to Cm missed by up to 1 eV per atom.", "The density takes Am's mass number as 243.", "A label such as C1 counts that element's sites, in the structure's order.", "Our list of phases has no other structure of this formula, so none was compared.", "Nearly all the compounds of Am from which the hull is built are copies of like elements' compounds, so a missing competing phase is likelier than usual.", "A partly filled 5f shell has several states in r²SCAN, and a calculation can end in one that is up to 0.1 eV per atom above the lowest, with another gap and another ranking of the magnetic orders. In our tests against measurement, r²SCAN bound trivalent americium too weakly, by about 0.8 eV for each Am atom, and tetravalent by 0.4. So it can make americium divalent where it really isn't.", "The moments on americium are the spins alone, without the orbital moment. In trivalent americium, the usual kind, the orbital moment cancels the spin, so americium may really have no moment.", "Americium has no stable isotope, so this crystal is radioactive.", "With spin–orbit coupling a gap in r²SCAN is usually too narrow, so it needn't be nearer the real one than the gap without.", "r²SCAN can choose the wrong magnetic order, or give one to a crystal that really has none."], "caution": "Some of these results are doubtful; see the notes after them.", "values": {"formation_energy_eV_per_atom": -0.682, "energy_above_hull_meV_per_atom": 14, "cohesive_energy_eV_per_atom": 5.46, "band_gap_eV": 0.1, "gap_is_direct": false, "least_direct_gap_eV": 0.19, "density_g_per_cm3": 5.67, "volume_Å3_per_atom": 12.09, "magnetic_order": "ferromagnetic", "kind_of_order_is_decided_in_this_method": false, "net_moment_μB_per_formula_unit": 6.0, "formation_energy_with_spin_orbit_eV_per_atom": -0.698, "band_gap_with_spin_orbit_eV": 0.0, "dimensions_of_bonding": 3, "is_polar": false, "nearest_neighbours_Å": {"C–N": 1.22, "Li–N": 2.06, "Am–N": 2.51}, "neighbours": {"Li": "4 N (3 at 2.06 and 1 at 2.09 Å) and 2 C at 2.42 and 2.52 Å [2 more C at 2.63 Å]", "Am": "8 N at 2.51 to 2.64 Å", "C1 and C2": "2 N at 1.22 to 1.24 Å (177 to 178° apart) and 1 Li at 2.42 to 2.52 Å", "N1 and N3": "1 C at 1.22 to 1.24 Å, 1 Li at 2.06 to 2.09 Å and 2 Am at 2.51 to 2.53 Å", "N2": "1 C at 1.23 Å and 3 Am (1 at 2.59 and 2 at 2.61 Å)", "N4": "1 C at 1.22 Å, 2 Li at 2.06 Å and 1 Am at 2.64 Å"}, "shortest_distances_of_other_pairs_Å": {"Li–Am": 3.4, "Li–Li": 3.6, "Am–Am": 3.6}, "lowest_mixture_of_other_formulas": [{"formula": "Am2(CN2)3", "space_group": "C2/m", "share_of_atoms": 0.688, "formation_energy_eV_per_atom": -0.664, "structure_is_by_analogy": true}, {"formula": "Li2CN2", "space_group": "I4/mmm", "share_of_atoms": 0.312, "formation_energy_eV_per_atom": -0.765, "structure_is_from": "the Materials Project"}], "energy_above_that_mixture_meV_per_atom": 14}, "structure": {"cell": {"a": 5.447, "b": 3.605, "c": 10.027, "beta": 100.8}, "sites": [["Li", "2e", 0.0824, 0.25, 0.3513], ["Am", "2e", 0.5289, 0.25, 0.8081], ["C", "2e", 0.7151, 0.25, 0.4707], ["C", "2e", 0.9193, 0.25, 0.1091], ["N", "2e", 0.1441, 0.25, 0.1546], ["N", "2e", 0.6924, 0.25, 0.0682], ["N", "2e", 0.6972, 0.25, 0.3454], ["N", "2e", 0.746, 0.25, 0.5939]], "relaxed_in": "r²SCAN", "before_relaxation": {"source": "a guess, made by putting other elements into another crystal's structure, with its cell estimated from like compounds, by learned potentials and a fit to DFT's volumes", "space_group": "P2_1/m", "cell": {"a": 5.406, "b": 3.643, "c": 10.004, "beta": 101.26}, "sites": [["Li", "2e", 0.0898, 0.25, 0.3496], ["Am", "2e", 0.526, 0.25, 0.8086], ["C", "2e", 0.7179, 0.25, 0.4715], ["C", "2e", 0.9224, 0.25, 0.1072], ["N", "2e", 0.1497, 0.25, 0.1534], ["N", "2e", 0.6926, 0.25, 0.0668], ["N", "2e", 0.7002, 0.25, 0.3459], ["N", "2e", 0.7473, 0.25, 0.5955]]}}, "notes_on_the_results": {"notes": ["Through its 4 N, Li shares edges with 2 Am, and corners with 2 Li (Li–N–Li 122°) and 2 Am. Through its 8 N, Am shares faces with 2 Am, edges with 2 Li and 2 Am, and corners with 2 Li. That count leaves out C.", "The formation energy is relative to bcc Li, distorted double hcp Am (antiferromagnetic in r²SCAN, unlike the real metal), graphite and N₂ molecules.", "The relaxed crystal is itself among the listed phases, one built by analogy with a form of LiLaC₂N₄.", "The magnetic order is undecided, since the lowest states are too close to rank with confidence.", "The gap depends on the order: in r²SCAN and on the same k-points, another state, with opposed spins and no net moment, has a gap that is 0.14 eV wider.", "The band gap is indirect, from Γ to a point near k = (0, 0.3, 0.5). Both edges of the gap belong to the majority spin. The least direct gap within one spin lies at the zone-boundary point k = (0.5, 0, −0.5). r²SCAN puts the filled 5f levels of americium too high and the empty ones too low, so the real gap may be much wider than r²SCAN's. Here k is in the reciprocal axes of the conventional cell.", "With spin–orbit coupling it has no gap, as the valence and conduction bands, of both spins together, overlap by at least 0.04 eV."]}, "run_times": {"relaxation_and_ground_state": ["r²SCAN single point (16 atoms, 60 k-points, spin-polarised): 52 s on 4 vCPUs (Intel Xeon).", "r²SCAN single point, 20 runs (spin-polarised): from 17 s (16 atoms, 96 k-points, light settings) to 2.5 min (64 atoms, 36 k-points, light settings) on 16 vCPUs, summing to 17 min.", "r²SCAN relaxation (16 atoms, 96 k-points, spin-polarised, 9 steps): 1.9 min on 16 vCPUs (Intel Xeon).", "r²SCAN single point with band energies, 5 runs (16 atoms, spin-polarised): from 20 s (60 k-points, bands at 18 k-points) to 63 s (224 k-points, bands at 221 k-points) on 16 vCPUs (Intel Xeon), summing to 3.2 min.", "r²SCAN+SOC single point with band energies (16 atoms, 60 k-points, bands at 18 k-points): 3.3 min on 16 vCPUs (Intel Xeon).", "Together these used 6.7 vCPU-hours."]}}